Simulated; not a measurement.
{"formula": "LaP5", "space_group": "P2_1/m", "property": "effective masses", "method": {"name": "r²SCAN without spin–orbit coupling or phonons, as the bare bands' conductivity masses, averaged over each edge's carriers at 300 K", "program": "The DFT code and BoltzTraP2 26.3.1"}, "notes": ["A carrier's mass is the harmonic mean over directions.", "The distance to the next band is the least at one k-point, among the states within 0.1 eV of the edge.", "Coordinates of k are in the reciprocal axes of the conventional cell."], "caution": "Some of these results are doubtful; see the notes after them.", "values": {"electron_mass_mₑ": 0.76, "electron_masses_by_direction_mₑ": {"at 26° from the normal to the ab plane": 0.47, "along b": 1.0, "at 26° from a": 1.2}, "electron_density_of_states_mass_mₑ": 1.6, "effective_density_of_conduction_states_at_300_K_per_cm3": 4.9e+19, "conduction_bottom_at": "near k = (0.5, 0.16, 0)", "distance_to_the_next_conduction_band_eV": 0.38, "hole_mass_mₑ": 0.75, "hole_masses_by_direction_mₑ": {"at 6° from c": 0.48, "along b": 0.59, "at 6° from the normal to the bc plane": 4.2}, "hole_density_of_states_mass_mₑ": 0.98, "effective_density_of_valence_states_at_300_K_per_cm3": 2.4e+19, "valence_top_at": "Γ", "distance_to_the_next_valence_band_eV": 0.31}, "structure": {"cell": {"a": 5.574, "b": 9.707, "c": 10.031, "beta": 104.21}, "sites": [["La", "2e", 0.1195, 0.25, 0.4739], ["La", "2e", 0.1462, 0.25, 0.9949], ["P", "2e", 0.5634, 0.25, 0.3442], ["P", "2e", 0.5879, 0.25, 0.8555], ["P", "4f", 0.0854, 0.5338, 0.8423], ["P", "4f", 0.1284, 0.5406, 0.3606], ["P", "4f", 0.4444, 0.5848, 0.8089], ["P", "4f", 0.4713, 0.5932, 0.3093]], "relaxed_in": "r²SCAN", "starting_structure": "a calculated one from the Materials Project"}, "ground_state": {"method": "r²SCAN", "program": "dft", "energy_above_hull_meV_per_atom": 0, "magnetic_order": "none"}, "notes_on_the_results": {"notes": ["The conduction band comes within 0.02 eV of its bottom at Γ too.", "HSE06 puts a band edge in another valley, so the masses may differ from these.", "The gap of these bands, 0.30 eV, is well under HSE06's with spin–orbit coupling, 0.60, so their edges may be other states than the real ones, or have other shapes.", "The remaining notes are on the crystal's structure and ground state.", "In r²SCAN, a gap as narrow as this crystal's is often half the real one, or less."], "on_the_method": {"known_error": "These bands' gap is far from HSE06's, which our tests don't cover, and a light band's mass can then be off by a factor of two or more."}}, "run_times": {"this_property": ["r²SCAN single point with band energies, 7 runs (24 atoms, 54 k-points): from 6 s (bands at 1 k-point) to 52 s (bands at 320 k-points) on 16 vCPUs (AMD EPYC), summing to 3.8 min.", "BoltzTraP2, band interpolation and Boltzmann transport (24 atoms, 4 bands, 554 irreducible k-points): 20 s on 4 vCPUs (AMD EPYC).", "Together these used 61 vCPU-minutes."]}}